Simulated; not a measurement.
{"formula": "SrAl12O19", "space_group": "P6_3/mmc", "property": "surface energy and band edges", "of": {"face": "(1 0 -1 2)", "termination": "half a plane of Al, with AlO at 0.25 Å beneath it as cut"}, "method": {"name": "r²SCAN on a slab, with HSE06 for the band edges that are marked so", "program": "dft", "known_error": "In our tests on ten faces, ionisation energies were on average 0.4 eV off in HSE06 and 0.8 in r²SCAN, and up to 1.1 and 1.7 too low (MgO), and seven faces' affinities 0.3 and 0.4 eV off on average, and up to 0.9 and 1.2; the surface energy is untested."}, "notes": ["The band edges given are the crystal's own.", "The surface stress is rough: in our test on one face of a metal, it went from 0.8 to 1.9 N/m with the mesh and the thickness.", "The cut leaves half of one plane on each side, and a face that ends in a whole plane can have very different values.", "The cut breaks 16.5 Al–O (1.75 to 2.20 Å) and 4.5 Sr–O (2.74 to 2.79 Å) bonds per nm², for the two new faces together.", "The slab is bare and stoichiometric. A learned potential (PET-OMat) chose its cut and starting positions, from which r²SCAN relaxed it, with its middle held. A reconstruction may have been missed.", "The remaining notes are on the crystal's structure and ground state.", "The gap in r²SCAN is typically 20 to 30% too narrow, by our tests."], "caution": "Some of these results are doubtful; see the notes after them.", "structure": {"cell": {"a": 5.572, "c": 21.923}, "sites": [["Sr", "2c", "1/3", "2/3", 0.25], ["Al", "2a", 0, 0, 0], ["Al", "2b", 0, 0, 0.25], ["Al", "4f", "1/3", "2/3", 0.5284], ["Al", "4f", "1/3", "2/3", 0.6906], ["Al", "12k", 0.1682, 0.3364, 0.1088], ["O", "4e", 0, 0, 0.1495], ["O", "4f", "1/3", "2/3", 0.0543], ["O", "6h", 0.8184, 0.6368, 0.25], ["O", "12k", 0.1548, 0.3096, 0.552], ["O", "12k", 0.4976, 0.9952, 0.1482]], "relaxed_in": "r²SCAN", "starting_structure": "a calculated one from the Materials Project", "slab": {"atoms": 320, "thickness_A": 22.1, "surface_cell": {"a": 5.57, "b": 23.95, "gamma": 90.0}}}, "values": {"surface_energy_J_per_m2": 2.44, "ionisation_energy_eV": 6.38, "electron_affinity_eV": 0.82, "ionisation_energy_hse06_eV": 7.01, "electron_affinity_hse06_eV": 0.46, "work_function_eV": 4.97, "gap_at_face_eV": 0.0, "tensile_surface_stress_averaged_over_directions_N_per_m": -0.8, "outer_atoms_move_out_from_slab_middle_A": {"Al": -0.56}}, "ground_state": {"method": "r²SCAN", "program": "dft", "energy_above_hull_meV_per_atom": 0, "magnetic_order": "none"}, "notes_on_the_results": {"notes": ["Relaxing forms new Al–O bonds of 1.87 Å in place of severed ones.", "It moves Al atoms by up to 1.3 Å, so the values are of a face that has rearranged, and may no longer end as it was cut.", "The face has states of its own at the Fermi level. Moments or a larger reconstruction could open a gap and lower the energy.", "HSE06 was run on a mesh that is coarse for a slab with no gap, so its band edges are less sure.", "The surface stress isn't converged with thickness: a thinner slab gives -1.0 N/m.", "Another cut of this face gives 2.06 J/m²."]}, "run_times": {"this_property": ["The learned potential PET-OMat, first guess at the structure, which DFT may not use (64 atoms): 13 s on 4 vCPUs (AMD EPYC).", "The learned potential PET-OMat, screening and relaxations of candidate slabs, 10 runs: from 8 s (at most 128 atoms) to 16 min (at most 200 atoms, 4 faces) on 16 vCPUs, summing to 58 min.", "r²SCAN single point, 19 runs: from 20 s (64 atoms, 300 k-points) to 12 min (192 atoms, 30 k-points, cell with vacuum) on 16 vCPUs (AMD EPYC), summing to 57 min.", "r²SCAN single point, 5 runs (64 atoms): from 22 s (32 k-points) to 57 s (24 k-points) on 4 vCPUs (AMD EPYC), summing to 3.1 min.", "r²SCAN single point, 3 runs (320 atoms, 30 k-points, cell with vacuum): 15 to 53 min each on 32 vCPUs, summing to 1.7 h.", "r²SCAN relaxation in a fixed cell, 10 runs (cell with vacuum): from 56 s (192 atoms, 3 k-points, 7 steps) to 27 min (320 atoms, 14 k-points, 7 steps) on 16 vCPUs (AMD EPYC), summing to 62 min.", "r²SCAN single point with band energies, 3 runs (320 atoms, bands at 13 k-points, cell with vacuum): from 4.4 min (4 k-points) to 14 min (30 k-points) on 16 vCPUs (AMD EPYC), summing to 24 min.", "r²SCAN single point with band energies (64 atoms, 16 k-points, bands at 1 k-point): 12 s on 4 vCPUs (AMD EPYC).", "r²SCAN single point with band energies (320 atoms, 30 k-points, bands at 12 k-points, cell with vacuum): 29 min on 32 vCPUs (Intel Xeon).", "HSE06 single point (64 atoms, 16 k-points): 36 s on 16 vCPUs (AMD EPYC).", "HSE06 single point, 4 runs (192 atoms, cell with vacuum): from 2.2 h to 6.4 h (both of those: 3 k-points) on 32 vCPUs (Intel Xeon), summing to 17 h.", "Together these used 658 vCPU-hours.", "These runs were for 6 cuts of its faces together."]}}